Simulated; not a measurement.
{"formula": "HfSbTe4", "space_group": "C2/m", "property": "relaxed structure and formation energy", "method": {"name": "r²SCAN+rVV10", "program": "dft", "known_error": "On layered crystals in our tests, it missed measured formation enthalpies by 0.08 eV per atom and volumes by 1.9% on average. Its competing phases and elements may have used any of our builds. Put on one zero, their energies agreed within 0.13 meV per atom in nine of ten, but about one magnetic run in fifty ended in another state."}, "notes": ["A learned potential took the relaxation's first steps, and DFT finished it. No distortion of lower symmetry was looked for, except any that an order of spins or orbitals brings, so the crystal may be unstable against one.", "The values with spin–orbit coupling rest on a further run, with no atom moved. All the others leave it out.", "The hull is built from a list of measured and predicted phases of these elements, in the same method. Most of those were relaxed by a learned potential and then loosely by DFT, which in a few left the potential's cell as it was.", "In our tests the cohesive energies of 22 transition metals missed by 0.4 eV per atom on average, and a compound carries its elements' errors in proportion.", "The states at the Fermi level are averaged over about 0.1 eV.", "A label such as Te1 counts that element's sites, in the structure's order.", "The formation energy is relative to hcp Hf, rhombohedral Sb and trigonal Te.", "Our list of phases has no other structure of this formula, so none was compared."], "values": {"formation_energy_eV_per_atom": -0.492, "energy_above_hull_meV_per_atom": 54, "cohesive_energy_eV_per_atom": 3.74, "band_gap_eV": 0.0, "states_at_fermi_level_per_eV_per_atom": 0.47, "unenhanced_sommerfeld_coefficient_mJ_per_K2_per_mol_of_atoms": 1.11, "density_g_per_cm3": 7.03, "volume_Å3_per_atom": 31.92, "magnetic_order": "none", "formation_energy_with_spin_orbit_eV_per_atom": -0.495, "band_gap_with_spin_orbit_eV": 0.0, "states_at_fermi_level_with_spin_orbit_per_eV_per_atom": 0.46, "dimensions_of_bonding": 2, "is_polar": false, "nearest_neighbours_Å": {"Hf–Te": 2.88, "Sb–Te": 2.99}, "neighbours": {"Hf": "6 Te (4 at 2.88 and 2 at 2.91 Å) [HfTe₆ octahedron]", "Sb": "6 Te (4 at 2.99 and 2 at 3.01 Å) [SbTe₆ octahedron, angles 83 to 97°]", "Te1": "1 Hf at 2.91 Å and 2 Sb at 2.99 Å", "Te2": "2 Hf at 2.88 Å and 1 Sb at 3.01 Å"}, "shortest_distances_of_other_pairs_Å": {"Hf–Hf": 3.97, "Sb–Sb": 3.97}, "lowest_mixture_of_other_formulas": [{"formula": "HfTe2", "space_group": "P-3m1", "share_of_atoms": 0.417, "formation_energy_eV_per_atom": -0.981, "structure_is_from": "the Materials Project"}, {"formula": "Sb2Te3", "space_group": "R-3m", "share_of_atoms": 0.417, "formation_energy_eV_per_atom": -0.128, "structure_is_from": "the Materials Project"}, {"formula": "HfTe5", "space_group": "Cmcm", "share_of_atoms": 0.167, "formation_energy_eV_per_atom": -0.503, "structure_is_from": "the Materials Project"}], "energy_above_that_mixture_meV_per_atom": 54}, "structure": {"cell": {"a": 15.027, "b": 3.965, "c": 7.371, "beta": 119.31}, "sites": [["Hf", "2a", 0, 0, 0], ["Sb", "2d", 0, 0.5, 0.5], ["Te", "4i", 0.1352, 0, 0.8218], ["Te", "4i", 0.3699, 0, 0.7075]], "relaxed_in": "r²SCAN+rVV10", "before_relaxation": {"source": "a calculated one from the Alexandria database", "space_group": "C2/m", "cell": {"a": 15.625, "b": 3.948, "c": 7.444, "beta": 117.84}, "sites": [["Hf", "2a", 0, 0, 0], ["Sb", "2d", 0, 0.5, 0.5], ["Te", "4i", 0.1293, 0, 0.8179], ["Te", "4i", 0.3744, 0, 0.7137]]}}, "notes_on_the_results": {"notes": ["Through its 6 Te, Hf shares edges with 2 Hf and 4 Sb. Through its 6 Te, Sb shares edges with 4 Hf and 2 Sb.", "The strongest bonds, judged by their lengths, form layers, and the shortest contact between those is Te–Te at 3.72 Å.", "No lower state came from starting with parallel spins."]}, "run_times": {"relaxation_and_ground_state": ["The learned potential PET-MAD, first guess at the structure, which DFT may not use (6 atoms): 17 s on 4 vCPUs (AMD EPYC).", "r²SCAN+rVV10 single point, 2 runs (6 atoms): 13 s (200 k-points, light settings) and 14 s (48 k-points, spin-polarised) on 4 vCPUs (AMD EPYC).", "r²SCAN+rVV10 single point, 2 runs (6 atoms, 200 k-points, spin-polarised, light settings): 8 to 9 s each on 16 vCPUs (AMD EPYC).", "r²SCAN+rVV10 relaxation, 2 runs (6 atoms): 17 s (192 k-points, 9 steps) and 22 s (525 k-points, 7 steps) on 16 vCPUs (AMD EPYC).", "r²SCAN+rVV10 single point with band energies (6 atoms, 240 k-points, bands at 296 k-points): 8 s on 16 vCPUs (AMD EPYC).", "r²SCAN+rVV10 single point with density of states (6 atoms, 108 k-points, 864-point k-mesh for the density of states): 10 s on 16 vCPUs (AMD EPYC).", "r²SCAN+rVV10+SOC single point with density of states (6 atoms, 108 k-points, 864-point k-mesh for the density of states): 28 s on 16 vCPUs (AMD EPYC).", "Together these used 30 vCPU-minutes."]}}